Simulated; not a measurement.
{"fragment": "Zr(CH3NCH2)(N(CH3)2)", "formula": "ZrC4H11N2", "face": "D0₂₃-ZrAl₃(110)", "about": "Part of a network of reactions for the thermal atomic layer deposition of ZrAl3 on itself. The slab was cut from the crystal at rev-vdW-DF2's lattice (a = 4.007, c = 17.296 Å), and is 8.6 Å thick, with its lowest 57% of atoms held and Al outermost. In rev-vdW-DF2 it had the lowest surface energy of 26 endings of 5 low-index faces that aren't polar, each in its smallest cell, at chemical potentials midway between those of the film's equilibria with its two neighbouring solids. In rev-vdW-DF2's tests of this slab with Cl, CO and an adatom, a finer k-mesh than the energies' moved an energy of adsorption by up to 0.03 eV (1.9%), a wider cell (where the site was the same) by 0.01 eV (0.7%), and more held layers by 0.05 eV (3.6%), where the percentages are of those energies' mean size. The film is taken to be this form of the crystal, though it may grow in another, or be amorphous.", "method": "Plane-wave PAW DFT. rev-vdW-DF2 made the structures and vibrations, from starts that learned potentials proposed, and r²SCAN+rVV10, optB88-vdW and RPBE are single points on those structures. optB88-vdW is close kin to rev-vdW-DF2, so their agreement shows little, and RPBE has no dispersion, so it binds large fragments too weakly. A star marks what is adsorbed. Each fragment is alone in its cell on a clean face, where a film that grows is crowded and rough. Energies are electronic, with no zero-point energy unless they say so. The slab is Al66Zr18, with its lowest 48 atoms held, in a cell of 1.47 nm² by 25 Å, with a dipole correction. Its k-mesh is 2×2 shifted for structures and 3×3 shifted for energies, which are extrapolated from a Gaussian smearing of 0.2 eV. Each energy had a search for lower electronic states. rev-vdW-DF2's also tested for a magnet, and the other methods have spin only where it found one. Free molecules and solids were relaxed in rev-vdW-DF2 too, in cells and meshes of their own, and each method has one cutoff for them and the slab. Atoms count as bonded within 1.22 times the sum of their covalent radii plus 0.1 Å, and hollows of different stacking aren't told apart. Wavenumbers are with the slab held still, so by the reduced mass the stretch of a bond to one of its atoms is too low, by up to about half where that atom is much the lighter.", "search": "The learned potential PET-MAD relaxed 112 starts, which were made by docking it at random sites. It then tried 96 changes to the lowest. Another learned potential relaxed 144 more starts. DFT relaxed 5 of the proposed structures.", "known_errors": ["Against 9 binding energies of H, O and small molecules on Ru, Rh and Ir, derived from measurements, the mean absolute error was 0.33 eV (29% of the mean size) in rev-vdW-DF2, 0.49 (43%) in r²SCAN+rVV10, 0.33 (29%) in optB88-vdW and 0.29 (25%) in RPBE. In rev-vdW-DF2, all of them were too strong. RPBE's error is mostly that of NH₃ and two alkanes, which it binds too weakly or not at all. In rev-vdW-DF2, 7 differences between them of over 0.2 eV (0.61 on average) were 25% off, and 100% had the right sign. So rev-vdW-DF2 missed our pass mark (0.2 eV and 25%, with differences under 50% off and 85% right in sign). Trends between faces are barely tested. No measured case had a halogen, a precursor or a large ligand, or was on Mo or a compound.", "In all 26 whole reactions that were checked against tabulated enthalpies (of metal halides, carbonyls and RuO₄), all four methods put the way from the gaseous precursor to the film too far uphill, by a mean 1.6 to 1.9 eV a molecule (47% to 57% of the mean size). Their spread doesn't show this error, and how it's shared among the steps is unknown.", "A random 75 early fragments were searched again, about three times as hard and from another seed. In rev-vdW-DF2 that found a state over 0.1 eV lower (3% of a mean formation energy) in 6 of them, by at most 0.8 eV. The larger ones among them had had about 50 to 65 starts on PET-MAD, where later ones have 112."], "formation_energy_eV": {"reaction": "Zr(solid) + 4 CH4(g) + 2 NH3(g) → Zr(CH3NCH2)(N(CH3)2)* + 5.5 H2(g)", "rev-vdW-DF2": 1.41, "r²SCAN+rVV10": 1.67, "optB88-vdW": 1.28, "RPBE": 3.36, "range": "2.08 eV, 108% of their mean size (0.39 eV without RPBE)", "signs": "agree"}, "in_rev-vdW-DF2": {"bonded": "Zr to 5 Al and 1 Zr; C to 1 Al; N to 1 Al (×2)", "bonds_to_the_slab_Å": {"Zr1–Al(s)": [2.7, 2.78, 2.87, 3.05, 3.09], "Zr1–Zr(s)": [3.63], "C2–Al(s)": [2.21], "N5–Al(s)": [1.95], "N14–Al(s)": [2.06]}, "own_bonds_Å": {"Zr1–C2": 2.39, "Zr1–N5": 2.22, "C2–N5": 1.46, "N5–C6": 1.46, "Zr1–N14": 2.21, "C10–N14": 1.47, "Zr1–C15": 2.72, "N14–C15": 1.47}, "bader_charge_e": -0.95, "bader_charges_e": {"Zr1": 1.24, "C2": -0.36, "N5": -1.4, "C6": 0.33, "C10": 0.32, "N14": -1.35, "C15": 0.25}, "work_function_eV": {"clean": 4.21, "with_it": 3.32}, "d_band_centre_of_the_bonded_atoms_when_clean_eV": 1.24, "largest_move_of_a_slab_atom_Å": 0.36, "poses_and_their_eV_above_it_on_the_structures_mesh": [["Zr to 5 Al and 1 Zr; C to 1 Al; N to 1 Al (×2)", 0.0], ["Zr to 5 Al and 1 Zr; C to 1 Al; N to 1 Al", 0.1], ["Zr to 4 Al and 1 Zr; C to 1 Al; N to 1 Al (×2)", 0.33]], "structure_Å": "Zr1 0.00 0.00 1.20; C2 -1.47 1.71 2.01; H3 -0.93 1.83 2.98; H4 -2.19 2.54 1.95; N5 -2.08 0.39 1.88; C6 -2.69 -0.19 3.08; H7 -3.56 0.40 3.41; H8 -3.01 -1.22 2.87; H9 -1.96 -0.22 3.92; C10 2.50 -1.82 2.64; H11 2.02 -1.88 3.63; H12 3.59 -1.75 2.78; H13 2.28 -2.74 2.08; N14 1.99 -0.66 1.88; C15 2.26 0.60 2.58; H16 2.04 0.52 3.66; H17 1.66 1.44 2.14; H18 3.30 0.95 2.45; Zr(s) 1.69 1.83 -1.44; Al(s) -0.26 -0.22 -1.48; Al(s) -2.84 0.16 0.10; Al(s) -0.68 2.46 0.10; Al(s) 0.31 -2.72 -0.24; Al(s) 2.42 -0.77 -0.14"}, "run_times": ["a search for a fragment's poses with the learned potential PET-MAD (102 atoms): 1,004 s on 16 vCPUs (Intel Xeon).", "relaxations with a learned potential, and not DFT (102 atoms): 43 s on one shared H100.", "rev-vdW-DF2 relaxation of a slab, 6 runs (84 to 102 atoms): 34 to 730 s each on 16 vCPUs (AMD EPYC, Intel Xeon).", "rev-vdW-DF2 single point on a slab, with a search for lower electronic states, 3 runs (84 to 102 atoms): 63 to 272 s each on 16 vCPUs (AMD EPYC, Intel Xeon).", "r²SCAN+rVV10 single point on a slab, with a search for lower electronic states, 2 runs (84 to 102 atoms): 99 to 171 s each on 16 vCPUs (AMD EPYC, Intel Xeon).", "optB88-vdW single point on a slab, with a search for lower electronic states, 2 runs (84 to 102 atoms): 56 to 110 s each on 16 vCPUs (AMD EPYC, Intel Xeon).", "RPBE single point on a slab, with a search for lower electronic states, 2 runs (84 to 102 atoms): 31 to 137 s each on 16 vCPUs (AMD EPYC, Intel Xeon).", "rev-vdW-DF2 force constants of an adsorbate by finite differences in the DFT code, 3 runs (102 atoms): 401 to 698 s each on 16 vCPUs (AMD EPYC, Intel Xeon)."]}